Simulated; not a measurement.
{"material": "amorphous Sb₃₈Ge₂₇S₃₅", "nominal_atomic_percent": {"Ge": 27.0, "S": 35.0, "Sb": 38.0}, "how_its_cells_were_made": "A learned potential (a NEP) cooled 6 melts of about 100 atoms (starting temperature 1200 K) at 0.7 K/ps, under 0.3 GPa, and another, PET-MAD, annealed them. VASP, in r²SCAN+rVV10 without spin, then relaxed each glass's atoms and volume at 0 K. The melts were cooled under a load, which was chosen to bring six trial glasses near their measured densities. So fast a quench leaves more disorder than a real glass has, and the composition may really crystallise or unmix.", "cell": "Number 3 of 6. One cell's values scatter about the glass's.", "atoms_in_the_cell": {"Ge": 27, "S": 35, "Sb": 38}, "structure": {"method": "A learned potential's quench, last relaxed in r²SCAN+rVV10 by our DFT code.", "cubic_cell_side_angstrom": 13.941, "positions_angstrom": {"Ge": [[2.73, 7.56, 13.76], [0.23, 3.43, 4.12], [9.85, 12.59, 1.36], [7.36, 4.08, 10.6], [1.13, 4.39, 0.45], [5.22, 2.13, 7.32], [0.74, 1.2, 10.83], [12.53, 5.01, 6.87], [5.02, 5.62, 4.84], [3.13, 13.8, 4.59], [1.75, 11.71, 7.61], [7.32, 8.24, 10.17], [9.3, 7.5, 11.37], [3.13, 3.91, 12.86], [9.94, 5.35, 12.47], [13.49, 9.42, 9.72], [8.96, 0.55, 4.31], [7.35, 8.99, 13.91], [1.25, 7.65, 11.79], [3.15, 11.18, 1.65], [10.59, 10.93, 4.57], [0.88, 12.81, 9.71], [4.02, 5.27, 2.49], [13.9, 10.45, 13.85], [6.57, 6.07, 9.33], [5.59, 0.81, 11.46], [2.54, 3.31, 5.05]], "S": [[6.98, 0.56, 3.19], [12.42, 12.17, 4.45], [1.87, 9.14, 10.24], [12.93, 5.22, 4.53], [13.12, 1.51, 4.54], [13.28, 8.41, 12.68], [1.4, 12.64, 5.6], [6.51, 10.76, 1.16], [4.34, 2.06, 13.51], [10.49, 0.37, 2.63], [3.71, 2.99, 3.18], [3.78, 10.0, 3.4], [2.71, 9.88, 13.77], [6.3, 0.07, 7.1], [2.19, 6.34, 3.49], [5.59, 2.75, 10.23], [4.33, 12.91, 0.86], [5.22, 7.82, 5.52], [11.0, 1.35, 7.5], [13.03, 9.47, 1.87], [0.2, 2.9, 1.89], [13.08, 11.59, 10.4], [3.89, 0.15, 10.07], [1.23, 12.23, 2.13], [9.04, 3.14, 9.36], [13.41, 4.34, 12.86], [11.58, 12.52, 13.82], [3.43, 4.93, 6.34], [9.69, 10.63, 2.5], [12.33, 1.04, 11.03], [0.17, 3.37, 7.51], [0.09, 10.14, 7.41], [1.29, 13.75, 12.81], [3.06, 1.49, 6.34], [0.2, 6.55, 7.81]], "Sb": [[4.84, 6.0, 12.96], [2.62, 0.76, 0.87], [8.76, 12.35, 5.93], [2.91, 12.28, 11.39], [8.18, 13.88, 9.98], [11.09, 8.47, 5.51], [0.81, 6.8, 1.53], [10.61, 6.84, 9.19], [5.95, 9.87, 11.75], [7.9, 3.78, 13.17], [10.45, 13.01, 8.24], [3.56, 8.16, 7.34], [0.24, 5.39, 10.74], [7.87, 9.85, 8.09], [5.24, 12.34, 5.57], [6.84, 2.96, 2.54], [11.1, 6.67, 0.61], [4.04, 6.35, 10.1], [4.31, 10.89, 7.9], [10.05, 9.1, 13.36], [0.86, 8.09, 6.06], [10.83, 9.57, 8.18], [6.81, 3.6, 5.35], [8.23, 8.06, 5.8], [6.34, 9.66, 3.38], [7.62, 13.2, 0.02], [11.15, 4.06, 10.3], [9.67, 3.63, 2.33], [9.66, 3.03, 5.18], [9.24, 6.46, 2.78], [8.39, 11.53, 11.71], [11.89, 1.02, 13.43], [6.62, 7.16, 1.82], [9.14, 1.23, 12.51], [0.23, 10.62, 3.75], [2.59, 3.79, 10.21], [13.41, 1.11, 6.96], [8.47, 5.73, 7.43]]}}, "density": {"method": "The volume that VASP's r²SCAN+rVV10 gave after the learned potential's quench.", "known_error": "It was about 4% under the measured density in 32 chalcogenide glasses and films.", "g_per_cm3": 4.73}, "thermal_conductivity": {"method": "Calculated by the harmonic theory of Allen and Feldman, in r²SCAN+rVV10 without spin, by our plane-wave PAW DFT code. That relaxed the cell's atoms again at its volume, to 0.003 eV/Å, and found its force constants by perturbation theory, at 300 eV and Γ. They were interpolated to 4×4×4 wavevectors, with the long-ranged forces of the Born charges. A mode's diffusivity sums its couplings to the others by the heat flux, and we gave that sum's delta function a Gaussian's standard deviation of 0.45 meV, which is four spacings of the lower half of the modes. The modes have Bose–Einstein statistics, and the structure is frozen at every temperature. Anharmonicity, the long free paths of sound waves, any electrons' heat and a film's interfaces are left out.", "known_error": "It usually reads low, and it failed its check on changes. For about 35 chalcogenide glasses and films at room temperature, it gave a median of about 0.75 of the measured value, and 0.6 to 1.15 for eight in ten. Most bulk selenides read about 0.7, as did Ge₂Sb₂Te₅, the best-measured film, while one laboratory's films and two Te-rich glasses mostly read high. It followed the changes among bulk Ge–Ga–Se glasses, but among like tellurides it did worse than assuming none. Other temperatures are unchecked, and many such glasses soften or crystallise below 600 K.", "at_300_k_w_per_m_k": 0.177, "along_x_y_and_z_at_300_k_w_per_m_k": [0.152, 0.196, 0.181], "by_temperature_w_per_m_k": {"100 K": 0.156, "150 K": 0.167, "200 K": 0.172, "250 K": 0.175, "300 K": 0.177, "400 K": 0.178, "500 K": 0.179, "600 K": 0.179}}, "dielectric_response": {"method": "Perturbation theory in r²SCAN+rVV10 by our DFT code, on one shifted k-point, with the ions' part from the harmonic modes at Γ. One soft mode can dominate that part in a cell.", "known_error": "These weren't checked against measurements, and defect levels in a quenched cell's gap can inflate them. In 99 chalcogenide cells the electronic constant was a median 6% above that of a method in VASP, and the static one 9%. In this cell, the program warned that the k-points may be too few for this response.", "electronic_dielectric_constant": 15.7, "static_dielectric_constant": 23.3, "mean_born_charges_e": {"Ge": 1.83, "S": -2.5, "Sb": 1.0}}, "run_times": ["r²SCAN+rVV10 relaxation, perturbation theory with a field and Allen–Feldman sums in our DFT code (100 atoms): 858 s on 16 vCPUs (AMD EPYC)."]}